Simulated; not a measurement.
{"formula": "Ti2IrPt5", "space_group": "Pbam", "property": "relaxed structure and formation energy", "method": {"name": "r²SCAN", "program": "our DFT code", "known_error": "On alloys and other crystals with few anions or none in our tests, it missed measured formation enthalpies by 0.05 eV per atom and volumes by 1.5% on average. Its competing phases and elements may have used any of our builds. Put on one zero, their energies agreed within 0.13 meV per atom in nine of ten, but about one magnetic run in fifty ended in another state."}, "notes": ["A learned potential took the relaxation's first steps, and DFT finished it. No distortion of lower symmetry was looked for, except any that an order of spins or orbitals brings, so the crystal may be unstable against one.", "The values with spin–orbit coupling rest on a further run, with no atom moved. All the others leave it out. In our tests on six compounds, our DFT code and VASP differed by 0.01 eV per atom on average in the coupling's effect on the formation energy.", "The hull is built from a list of measured and predicted phases of these elements, in the same method. Most of those were relaxed by a learned potential and then loosely by DFT, which in a few left the potential's cell as it was.", "In our tests the cohesive energies of 22 transition metals missed by 0.4 eV per atom on average, and a compound carries its elements' errors in proportion.", "The states at the Fermi level are averaged over about 0.1 eV.", "A label such as Pt1 counts that element's sites, in the structure's order.", "The formation energy is relative to ω-Ti (lower in r²SCAN than its usual form), fcc Ir and fcc Pt.", "Our list of phases has no other structure of this formula, so none was compared."], "values": {"formation_energy_eV_per_atom": -0.899, "energy_above_hull_meV_per_atom": 1, "cohesive_energy_eV_per_atom": 6.51, "band_gap_eV": 0.0, "states_at_fermi_level_per_eV_per_atom": 0.44, "unenhanced_sommerfeld_coefficient_mJ_per_K2_per_mol_of_atoms": 1.04, "density_g_per_cm3": 17.59, "volume_Å3_per_atom": 14.91, "magnetic_order": "none", "formation_energy_with_spin_orbit_eV_per_atom": -0.881, "band_gap_with_spin_orbit_eV": 0.0, "states_at_fermi_level_with_spin_orbit_per_eV_per_atom": 0.47, "dimensions_of_bonding": 3, "is_polar": false, "nearest_neighbours_Å": {"Ti–Pt": 2.71, "Ti–Ir": 2.72, "Pt–Pt": 2.75}, "neighbours": {"Ti": "10 Pt at 2.71 to 2.83 Å and 2 Ir at 2.72 Å [cuboctahedron]", "Ir": "4 Ti at 2.72 Å and 8 Pt (4 at 2.75, 2 at 2.76 and 2 at 2.77 Å) [cuboctahedron]", "Pt1": "6 Pt (4 at 2.76 and 2 at 2.78 Å), 4 Ti at 2.77 Å and 2 Ir at 2.77 Å [cuboctahedron]", "Pt2": "4 Ti at 2.71 to 2.83 Å, 2 Ir at 2.75 Å and 6 Pt (2 at 2.75, 2 at 2.76 and 2 at 2.78 Å) [cuboctahedron]", "Pt3": "7 Pt (2 at 2.75, 2 at 2.77 and 3 at 2.78 Å), 4 Ti (2 at 2.75 and 2 at 2.80 Å) and 1 Ir at 2.76 Å [cuboctahedron]"}, "shortest_distances_of_other_pairs_Å": {"Ti–Ti": 3.79, "Ir–Ir": 3.89}, "lowest_mixture_of_other_formulas": [{"formula": "TiPt3", "space_group": "P-3m1", "share_of_atoms": 0.8, "formation_energy_eV_per_atom": -0.921, "structure_is_from": "the Materials Project"}, {"formula": "Ti2Ir5Pt", "space_group": "Pbam", "share_of_atoms": 0.2, "formation_energy_eV_per_atom": -0.819, "structure_is_by_analogy": true}], "energy_above_that_mixture_meV_per_atom": 1}, "structure": {"cell": {"a": 5.536, "b": 11.078, "c": 3.889}, "sites": [["Ti", "4g", 0.2411, 0.1217, 0], ["Ir", "2b", 0, 0, 0.5], ["Pt", "2d", 0, 0.5, 0.5], ["Pt", "4g", 0.2485, 0.8763, 0], ["Pt", "4h", 0.0019, 0.7507, 0.5]], "relaxed_in": "r²SCAN", "before_relaxation": {"source": "a calculated one from the Alexandria database", "space_group": "Pbam", "cell": {"a": 5.574, "b": 11.154, "c": 3.916}, "sites": [["Ti", "4g", 0.2411, 0.1218, 0], ["Ir", "2b", 0, 0, 0.5], ["Pt", "2d", 0, 0.5, 0.5], ["Pt", "4g", 0.2485, 0.8765, 0], ["Pt", "4h", 0.0015, 0.7509, 0.5]]}}, "notes_on_the_results": {"notes": ["No lower state came from starting with parallel or opposed spins."]}, "run_times": {"relaxation_and_ground_state": ["The learned potential PET-MAD, first guess at the structure, which DFT may not use (16 atoms): 22 s on 4 vCPUs (AMD EPYC).", "Our DFT code, r²SCAN single point, 5 runs (16 atoms): from 30 s (140 k-points, light settings) to 35 s (192 k-points, light settings) on 4 vCPUs (Intel Xeon), summing to 2.8 min.", "Our DFT code, r²SCAN single point, 9 runs: from 8 s (16 atoms, 378 k-points) to 94 s (32 atoms, 84 k-points, spin-polarised, light settings) on 16 vCPUs, summing to 4.2 min.", "Our DFT code, r²SCAN relaxation, 2 runs (16 atoms): 10 s (180 k-points, 5 steps) and 13 s (378 k-points, 3 steps) on 16 vCPUs (AMD EPYC).", "Our DFT code, r²SCAN single point with band energies (16 atoms, 180 k-points, bands at 183 k-points): 15 s on 16 vCPUs (AMD EPYC).", "Our DFT code, r²SCAN single point with density of states (16 atoms, 108 k-points, 864-point k-mesh for the density of states): 15 s on 16 vCPUs (AMD EPYC).", "Our DFT code, r²SCAN+SOC single point with density of states (16 atoms, 108 k-points, 864-point k-mesh for the density of states): 84 s on 16 vCPUs (Intel Xeon).", "Together these used 1.9 vCPU-hours."]}}